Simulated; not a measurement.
{"formula": "NaAg2HfF8", "space_group": "P2/m", "property": "magnetic ground state among collinear orders", "method": {"name": "r²SCAN+rVV10", "program": "dft", "known_error": "On insulators without a U in our tests, it told rightly whether a magnet has a net moment or is an antiferromagnet in 124 of 135, missed measured ordered moments by 0.4 μB on average, and gave an order to 9 of 22 that really have none. Its competing phases and elements may have used any of our builds. Put on one zero, their energies agreed within 0.13 meV per atom in nine of ten, but about one magnetic run in fifty ended in another state."}, "notes": ["The moments are spins alone, and a site's is that within a sphere whose radius is about 0.4 of its atom's shortest bond.", "A label such as F1 counts that element's sites, in the structure's order.", "The values with spin–orbit coupling rest on a further run, with no atom moved and the spins started along c. All the others leave it out.", "Without a U, the gap in r²SCAN+rVV10 of a compound with moments on an open d shell can be several times too narrow."], "caution": "Some of these results are doubtful; see the notes after them.", "structure": {"cell": {"a": 4.916, "b": 7.025, "c": 5.235, "beta": 95.62}, "sites": [["Na", "1a", 0, 0, 0], ["Ag", "2l", 0.5, 0.245, 0.5], ["Hf", "1b", 0, 0.5, 0], ["F", "2m", 0.3685, 0, 0.2696], ["F", "2n", 0.3524, 0.5, 0.2384], ["F", "4o", 0.1319, 0.2907, 0.7875]], "relaxed_in": "r²SCAN+rVV10", "starting_structure": "a calculated one from the Alexandria database"}, "values": {"magnetic_order": "antiferromagnetic", "kind_of_order_is_decided_in_this_method": true, "net_moment_μB_per_formula_unit": 0.0, "site_moments_μB": {"Ag": [0.3, -0.3], "F1": [0.14, -0.14]}, "with_spin_orbit": {"sizes_of_spin_moments_μB": {"Ag": 0.3}}, "without_it_on_the_same_k_points": {"sizes_of_spin_moments_μB": {"Ag": 0.3}}, "list_of_orders": [{"order": "the ground state's order (spins opposed in none of the Ag–Ag pairs at 3.44 Å, all at 3.58 Å, all at 4.92 Å and all at 5.24 Å)", "energy_meV_per_magnetic_atom": -2.1}, {"order": "spins opposed in none of the Ag–Ag pairs at 3.44 Å, all at 3.58 Å, none at 4.92 Å and none at 5.24 Å", "energy_meV_per_magnetic_atom": -2.0}, {"order": "spins opposed in none of the Ag–Ag pairs at 3.44 Å, all at 3.58 Å, none at 4.92 Å and all at 5.24 Å", "energy_meV_per_magnetic_atom": -2.0}, {"order": "spins opposed in none of the Ag–Ag pairs at 3.44 Å, all at 3.58 Å, all at 4.92 Å and none at 5.24 Å", "energy_meV_per_magnetic_atom": -2.0}, {"order": "parallel spins", "energy_meV_per_magnetic_atom": 0}, {"order": "spins opposed in all of the Ag–Ag pairs at 3.44 Å, none at 3.58 Å, none at 4.92 Å and all at 5.24 Å", "energy_meV_per_magnetic_atom": 56}]}, "ground_state": {"method": "r²SCAN+rVV10", "program": "dft", "energy_above_hull_meV_per_atom": 94}, "notes_on_the_results": {"notes": ["By their coarse meshes of k-points, the list's energies can be several meV off.", "The crystal's relaxation moved far from the starting structure.", "Spins are parallel out to 3.44 Å, and opposed in all of the Ag–Ag pairs at 3.58 Å and in all at 4.92 Å. The spins form (1 1 −1) layers 1.7 Å apart, two up and two down.", "This is the lowest state found from 23 collinear starts. The list's distances and energies, per Ag, are from rougher runs with fewer k-points, on the structure relaxed from parallel spins. With the two compared states relaxed and with the full k-points, this state lies 2.0 meV per Ag below parallel spins. The list leaves out further states, from −0.1 up."]}}